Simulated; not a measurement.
{"formula": "LiEu2(CN2)Br3", "space_group": "Fd-3m", "property": "band gap and magnetic moments under pressure", "method": {"name": "r²SCAN, from cells of slightly less and more volume with the shape and atoms relaxed, at 0 K", "program": "dft", "known_error": "In our tests of r²SCAN on nine mostly stiff crystals without moments, the gap's dE/d ln V was on average 1.0 eV from the measured one and its dE/dP 7 meV per GPa, though a soft crystal's error per GPa can be many times that, and those tests say nothing of a magnet's slopes."}, "notes": ["The remaining notes are on the crystal's structure and ground state.", "r²SCAN can make the volume of a compound of divalent Eu 5% too small.", "r²SCAN puts europium's filled 4f states too high, so the real gap may be much wider than r²SCAN's.", "r²SCAN can choose the wrong magnetic order, or give one to a crystal that really has none."], "caution": "Some of these results are doubtful; see the notes after them.", "structure": {"origin_choice": 2, "cell": {"a": 14.504}, "sites": [["Li", "16c", 0, 0, 0], ["Eu", "32e", 0.2781, 0.2781, 0.2781], ["C", "16d", 0.5, 0.5, 0.5], ["N", "32e", 0.4512, 0.4512, 0.4512], ["Br", "48f", 0.3224, 0.125, 0.125]], "relaxed_in": "r²SCAN", "starting_structure": "a calculated one from the Materials Project"}, "values": {"gap_slope_with_pressure_meV_per_GPa": null, "gap_slope_with_log_volume_eV": null, "least_direct_gap_slope_with_log_volume_eV": null, "log_moment_slope_with_log_volume": 0.01, "hydrostatic_bulk_modulus_GPa": 42.3}, "ground_state": {"method": "r²SCAN", "program": "dft", "energy_above_hull_meV_per_atom": 0, "band_gap_eV": 1.26, "magnetic_order": "ferromagnetic"}, "notes_on_the_results": {"notes": ["With 2% less and more volume (steps of 0.02 in ln V), and the shape and atoms relaxed, in the same magnetic order, the pressure changes by +0.88 and −0.81 GPa, which is a bulk modulus of 42.3 GPa.", "The r²SCAN gap changes by −27 meV when squeezed and by +7 meV when stretched. Those make no single slope. The squeezed side alone gives a dE/d ln V of 1.33 eV and the stretched side 0.37, and neither counts as a result.", "The least direct gap changes by −25 meV when squeezed and by +6 meV when stretched. Those make no single slope. The squeezed side alone gives a dE/d ln V of 1.27 eV and the stretched side 0.30, and neither counts as a result.", "The integral of the spin density's size, which is 1.58 μB per atom, changes by −0.01% when squeezed and by +0.01% when stretched, so d ln m/d ln V is 0.01. The net moment doesn't change."]}, "run_times": {"this_property": ["r²SCAN relaxation in a fixed cell, 3 runs (36 atoms, 4×4×4 k-mesh, spin-polarised): from 44 s (3 steps) to 68 s (4 steps) on 16 vCPUs (AMD EPYC), summing to 2.7 min.", "r²SCAN single point with band energies, 3 runs (36 atoms, 4×4×4 k-mesh, bands at 16 k-points, spin-polarised): 43 to 50 s each on 16 vCPUs (AMD EPYC), summing to 2.3 min.", "Together these used 81 vCPU-minutes."]}}